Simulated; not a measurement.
{"formula": "HfTi3Pd12", "space_group": "P4/mmm", "property": "relaxed structure and formation energy", "method": {"name": "r²SCAN", "program": "dft", "known_error": "On alloys and other crystals with few anions or none in our tests, it missed measured formation enthalpies by 0.05 eV per atom and volumes by 1.5% on average. Its competing phases and elements may have used any of our builds. Put on one zero, their energies agreed within 0.13 meV per atom in nine of ten, but about one magnetic run in fifty ended in another state."}, "notes": ["A learned potential took the relaxation's first steps, and DFT finished it. No distortion of lower symmetry was looked for, except any that an order of spins or orbitals brings, so the crystal may be unstable against one.", "The values with spin–orbit coupling rest on a further run, with no atom moved. All the others leave it out.", "The hull is built from a list of measured and predicted phases of these elements, in the same method. Most of those were relaxed by a learned potential and then loosely by DFT, which in a few left the potential's cell as it was.", "In our tests the cohesive energies of 22 transition metals missed by 0.4 eV per atom on average, and a compound carries its elements' errors in proportion.", "The states at the Fermi level are averaged over about 0.1 eV.", "A label such as Ti1 counts that element's sites, in the structure's order.", "The formation energy is relative to hcp Hf, ω-Ti (lower in r²SCAN than its usual form) and fcc Pd (ferromagnetic in r²SCAN, unlike the real metal; the moments lower that metal by about 10 meV per Pd atom).", "Our list of phases has no other structure of this formula, so none was compared."], "values": {"formation_energy_eV_per_atom": -0.702, "energy_above_hull_meV_per_atom": 12, "cohesive_energy_eV_per_atom": 5.05, "band_gap_eV": 0.0, "states_at_fermi_level_per_eV_per_atom": 0.3, "unenhanced_sommerfeld_coefficient_mJ_per_K2_per_mol_of_atoms": 0.71, "density_g_per_cm3": 11.06, "volume_Å3_per_atom": 15.01, "magnetic_order": "none", "formation_energy_with_spin_orbit_eV_per_atom": -0.701, "band_gap_with_spin_orbit_eV": 0.0, "states_at_fermi_level_with_spin_orbit_per_eV_per_atom": 0.3, "dimensions_of_bonding": 3, "is_polar": false, "nearest_neighbours_Å": {"Ti–Pd": 2.74, "Pd–Pd": 2.75, "Hf–Pd": 2.77}, "neighbours": {"Hf": "12 Pd (4 at 2.77 and 8 at 2.81 Å) [cuboctahedron]", "Ti1 and Ti2": "12 Pd at 2.74 to 2.77 Å [cuboctahedron]", "Pd1": "4 Hf at 2.77 Å and 8 Pd at 2.81 Å [cuboctahedron]", "Pd2, Pd3 and Pd5": "8 Pd at 2.75 to 2.77 Å and 4 Ti at 2.74 to 2.77 Å [cuboctahedron]", "Pd4": "8 Pd (2 at 2.75, 4 at 2.77 and 2 at 2.81 Å), 2 Ti at 2.76 Å and 2 Hf at 2.81 Å [cuboctahedron]"}, "shortest_distances_of_other_pairs_Å": {"Ti–Ti": 3.85, "Hf–Hf": 3.92, "Hf–Ti": 3.96}, "lowest_mixture_of_other_formulas": [{"formula": "TiPd3", "space_group": "P6_3/mmc", "share_of_atoms": 0.75, "formation_energy_eV_per_atom": -0.658, "structure_is_from": "the Materials Project"}, {"formula": "HfPd3", "space_group": "P6_3/mmc", "share_of_atoms": 0.25, "formation_energy_eV_per_atom": -0.881, "structure_is_from": "the Materials Project"}], "energy_above_that_mixture_meV_per_atom": 12}, "structure": {"cell": {"a": 3.919, "c": 15.634}, "sites": [["Hf", "1a", 0, 0, 0], ["Ti", "1b", 0, 0, 0.5], ["Ti", "2g", 0, 0, 0.2535], ["Pd", "1c", 0.5, 0.5, 0], ["Pd", "1d", 0.5, 0.5, 0.5], ["Pd", "2h", 0.5, 0.5, 0.2527], ["Pd", "4i", 0, 0.5, 0.1291], ["Pd", "4i", 0, 0.5, 0.3762]], "relaxed_in": "r²SCAN", "before_relaxation": {"source": "a calculated one from the Alexandria database", "space_group": "P4/mmm", "cell": {"a": 3.949, "c": 15.796}, "sites": [["Hf", "1a", 0, 0, 0], ["Ti", "1b", 0, 0, 0.5], ["Ti", "2g", 0, 0, 0.2535], ["Pd", "1c", 0.5, 0.5, 0], ["Pd", "1d", 0.5, 0.5, 0.5], ["Pd", "2h", 0.5, 0.5, 0.2524], ["Pd", "4i", 0, 0.5, 0.1288], ["Pd", "4i", 0, 0.5, 0.3761]]}}, "notes_on_the_results": {"notes": ["No lower state came from starting with parallel spins."]}, "run_times": {"relaxation_and_ground_state": ["The learned potential PET-MAD, first guess at the structure, which DFT may not use (16 atoms): 12 s on 4 vCPUs (AMD EPYC).", "r²SCAN single point, 2 runs (16 atoms): 21 s (243 k-points, light settings) and 27 s (32 k-points, spin-polarised) on 4 vCPUs (Intel Xeon).", "r²SCAN single point, 3 runs (16 atoms): from 9 s (243 k-points, spin-polarised, light settings) to 14 s (864 k-points) on 16 vCPUs (AMD EPYC), summing to 35 s.", "r²SCAN relaxation (16 atoms, 196 k-points, 5 steps): 16 s on 16 vCPUs (Intel Xeon).", "r²SCAN single point with band energies (16 atoms, 196 k-points, bands at 111 k-points): 23 s on 16 vCPUs (Intel Xeon).", "r²SCAN single point with density of states (16 atoms, 98 k-points, 784-point k-mesh for the density of states): 13 s on 16 vCPUs (Intel Xeon).", "r²SCAN+SOC single point with density of states (16 atoms, 98 k-points, 784-point k-mesh for the density of states): 63 s on 16 vCPUs (Intel Xeon).", "Together these used 44 vCPU-minutes."]}}